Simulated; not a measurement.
{"material": "Y2Pt", "space_group": "Pnma (62)", "method": "Plane-wave PAW DFT in our DFT code, on a perfect, fully ordered crystal, which may really be disordered, or stable only at another pressure or temperature. The main method, r²SCAN, relaxed it at 0 K within its space group, and searched its primitive cell for a lower electronic or magnetic state. Its Fermi surface is in r²SCAN, PBEsol, LAK (the meta-GGA of Lebeda, Aschebrock and Kümmel), HSE06 and r²SCAN with spin–orbit coupling, all from that structure and any moments, with no further search. Spin–orbit coupling is left out unless it's named. The interpolated bands were cut into sheets at a row of energies, for a thermal mean at 295 K, and Chambers's formula was summed over the electrons' semiclassical orbits on them, without magnetic breakdown. Except in any section on phonons, the scattering isn't calculated. Every state is assumed to have either the same mean free path λ or the same relaxation time, whose size then cancels from the weak-field Hall coefficient. In r²SCAN, PBEsol, LAK and r²SCAN with spin–orbit coupling the sheets are the program's coarser ones, since the run with the usual ones failed. The Hall tensors for assumed scattering in r²SCAN, PBEsol, LAK and r²SCAN with spin–orbit coupling, at 295 K, and any bands' parts of them, come instead from further runs, in which our own code summed the weak-field limit of Chambers's formula over the sheets' triangles, with no orbits. Those sheets were cut at the usual accuracy.", "definitions": "The Hall tensor R is that of E = (R B) × J, and is negative for electrons. Its mean is a third of its trace. The Hall density is 1/|eR|, from that mean, and counts the carriers only for a single round pocket. ρλ is the resistivity times an equal path, and its mean is that of the mean conductivity. The Hall mobility is the size of the mean R over the mean resistivity, so in an anisotropic metal it mixes directions. It's left out where the anisotropy is extreme, or puts it above the mobility for every choice of axes. The ballistic conductance is per area of the named plane. x lies along a, y in the plane of a and b, and z at right angles to both.", "tests": "Our tests, as shares of a Hall tensor's largest component (or of 0.5e-10 m³/C, if that is more), for assumed scattering: in the main method, finer meshes and sheets moved about 4,000 metals' tensors at 0 K by a median 0.3%, about one in 100 by over 10%, and the worst by 56%. Our own sum over the triangles stands in for the orbits where the usual sheets failed, where ρλ differs over tenfold between directions, or where the tensors at 0 and 295 K lie very far apart. In PBEsol, VASP with BoltzTraP2 repeated 131 cells of up to 8 atoms within a median 2.5% for equal paths and 5% for equal times, though a tenth were over about 20% off, and the worst 73%. The finer settings moved the mean transverse magnetoresistance at 100 T nm by a median 0.3% of itself and up to 20%, where it's over 0.001%. HSE06's k-mesh is twice as coarse as the others', and neither it nor the phonons' meshes were tested.", "lab_check": "Our Hall coefficients missed their lab check, which was fixed beforehand for equal paths. In 15 nonmagnetic compounds at room temperature, two of them silicides and none an aluminide, the main method's differed from the measured ones by a median 59%, with one sign wrong, and 5 of 14 elements' signs were wrong too. For equal times the compounds' differed by 57%, with no sign wrong. With the phonons' own scattering they differed by 39%, with no sign wrong, in the 14 that gave a value. Most of the measurements are of films or were read off figures, and three doubtful ones were left out. Other studies of three of our worst misses, which we looked for only afterwards, differ from those used by up to tenfold and lie nearer to ours, so these figures may overstate our errors up to twofold.", "series": ["The Pt–Y system: Hall coefficients", "Crystals in Pnma with 4 Pt and 4+4 X in the primitive cell: Hall coefficients", "Crystals in Pnma with 4+4 Y and 4 X in the primitive cell: Hall coefficients"], "doubts": ["Some of these results are doubtful; see the notes after them."], "with_the_phonons'_scattering": "Its phonons weren't calculated, so its stability is unchecked too.", "Hall_coefficient_at_295_K_for_assumed_scattering_1e-10_m3_C": {"r²SCAN": {"equal_mean_free_paths": {"field along a": -1.09, "field along b": -4.71, "field along c": 3.51, "mean": -0.765}, "equal_relaxation_times": {"field along a": -2.33, "field along b": -11.7, "field along c": 1.05, "mean": -4.34}}, "PBEsol": {"equal_mean_free_paths": {"field along a": -0.278, "field along b": -3.66, "field along c": 3.29, "mean": -0.216}, "equal_relaxation_times": {"field along a": -0.933, "field along b": -9.43, "field along c": 0.567, "mean": -3.26}}, "LAK": {"equal_mean_free_paths": {"field along a": -1.88, "field along b": -5.49, "field along c": 4.01, "mean": -1.12}, "equal_relaxation_times": {"field along a": -3.06, "field along b": -13.4, "field along c": 1.55, "mean": -4.97}}, "HSE06": {"equal_mean_free_paths": {"field along a": -0.707, "field along b": -3.78, "field along c": 4.01, "mean": -0.16}, "equal_relaxation_times": {"field along a": -2.3, "field along b": -9.02, "field along c": 1.84, "mean": -3.16}}, "r²SCAN with spin–orbit coupling": {"equal_mean_free_paths": {"field along a": -0.39, "field along b": -2.07, "field along c": 3.77, "mean": 0.438}, "equal_relaxation_times": {"field along a": 0.385, "field along b": -3.63, "field along c": 0.975, "mean": -0.757}}}, "its_mean_for_equal_paths": {"sign": "The methods disagree on its sign.", "range_across_methods_1e-10_m3_C": 1.56, "as_percent_of_their_mean_size": 290.0, "equal_times_give_the_opposite_sign_in": ["r²SCAN with spin–orbit coupling"]}, "from_that_mean": {"r²SCAN": {"sign": "as of electrons", "Hall_density_1e22_per_cm3": 8.16, "Hall_density_per_atom": 2.05, "Hall_mobility_for_each_nm_of_path_cm2_V_s": 0.357}, "LAK": {"sign": "as of electrons", "Hall_density_1e22_per_cm3": 5.56, "Hall_density_per_atom": 1.4, "Hall_mobility_for_each_nm_of_path_cm2_V_s": 0.506}}, "by_band_in_r²SCAN_for_equal_paths": {"about": "The bands near the Fermi level, upwards in energy, but for those with next to no part. Two that a screw axis sticks together on a face of the zone count as one.", "bands": [{"percent_of_the_conductivity": 7.4, "part_of_the_mean_Hall_coefficient_1e-10_m3_C": 2.23}, {"percent_of_the_conductivity": 40.5, "part_of_the_mean_Hall_coefficient_1e-10_m3_C": 2.79}, {"percent_of_the_conductivity": 51.8, "part_of_the_mean_Hall_coefficient_1e-10_m3_C": -5.57}, {"percent_of_the_conductivity": 0.2, "part_of_the_mean_Hall_coefficient_1e-10_m3_C": -0.211}]}, "magnetoresistance": {"about": "The rise of the resistivity in a field, in % and to no finer than 0.001, for equal paths. It depends only on the field times the path. A mean is over fields and currents along x, y and z. These values have no lab check.", "transverse_mean": {"r²SCAN": {"100 T nm": 2.5, "1000 T nm": 53.0}, "PBEsol": {"100 T nm": 2.8, "1000 T nm": 56.0}, "LAK": {"100 T nm": 2.6, "1000 T nm": 53.0}, "HSE06": {"100 T nm": 2.4, "1000 T nm": 52.0}, "r²SCAN with spin–orbit coupling": {"100 T nm": 2.1, "1000 T nm": 52.0}}, "longitudinal_mean": {"r²SCAN": {"100 T nm": 1.0, "1000 T nm": 16.0}, "PBEsol": {"100 T nm": 1.2, "1000 T nm": 19.0}, "LAK": {"100 T nm": 0.93, "1000 T nm": 15.0}, "HSE06": {"100 T nm": 0.86, "1000 T nm": 14.0}, "r²SCAN with spin–orbit coupling": {"100 T nm": 0.68, "1000 T nm": 14.0}}, "in_r²SCAN_at_100_T_nm": {"field along x": {"current along x": 1.7, "current along y": 2.2, "current along z": 3.6}, "field along y": {"current along x": 3.3, "current along y": 0.5, "current along z": 2.1}, "field along z": {"current along x": 2.9, "current along y": 1.1, "current along z": 0.81}}}, "Fermi_surface": {"r²SCAN": {"rho_lambda_1e-16_ohm_m2": {"along a": 36.7, "along b": 14.6, "along c": 22.6, "mean": 21.4}, "mean_speed_1e5_m_s": 2.7, "ballistic_conductance_1e15_S_m2": {"(001)": 0.338, "(100)": 0.253, "(010)": 0.446, "(110)": 0.398, "(101)": 0.288, "(011)": 0.424, "(111)": 0.386}}, "PBEsol": {"rho_lambda_1e-16_ohm_m2": {"along a": 35.0, "along b": 14.3, "along c": 21.6, "mean": 20.7}, "mean_speed_1e5_m_s": 2.57, "ballistic_conductance_1e15_S_m2": {"(001)": 0.352, "(100)": 0.268, "(010)": 0.457, "(110)": 0.409, "(101)": 0.298, "(011)": 0.436, "(111)": 0.398}}, "LAK": {"rho_lambda_1e-16_ohm_m2": {"along a": 38.3, "along b": 15.1, "along c": 23.1, "mean": 22.1}, "mean_speed_1e5_m_s": 2.7, "ballistic_conductance_1e15_S_m2": {"(001)": 0.33, "(100)": 0.242, "(010)": 0.431, "(110)": 0.384, "(101)": 0.279, "(011)": 0.409, "(111)": 0.373}}, "HSE06": {"rho_lambda_1e-16_ohm_m2": {"along a": 39.2, "along b": 14.7, "along c": 25.6, "mean": 22.7}, "mean_speed_1e5_m_s": 3.1, "ballistic_conductance_1e15_S_m2": {"(001)": 0.309, "(100)": 0.235, "(010)": 0.436, "(110)": 0.386, "(101)": 0.264, "(011)": 0.407, "(111)": 0.371}}, "r²SCAN with spin–orbit coupling": {"rho_lambda_1e-16_ohm_m2": {"along a": 41.3, "along b": 16.0, "along c": 30.0, "mean": 25.0}, "mean_speed_1e5_m_s": 2.28, "ballistic_conductance_1e15_S_m2": {"(001)": 0.261, "(100)": 0.219, "(010)": 0.393, "(110)": 0.35, "(101)": 0.24, "(011)": 0.373, "(111)": 0.34}}}, "at_0_K": {"Hall_coefficient_1e-10_m3_C": {"r²SCAN": {"equal_mean_free_paths": {"field along a": -2.11, "field along b": -1.97, "field along c": 6.38, "mean": 0.766}, "equal_relaxation_times": {"field along a": -3.75, "field along b": -10.7, "field along c": 2.02, "mean": -4.13}}}, "largest_change_of_a_component_with_finer_meshes_and_sheets_in_r²SCAN": {"equal_mean_free_paths": {"1e-10_m3_C": 0.008, "percent_of_the_largest_component": 0.1}, "equal_relaxation_times": {"1e-10_m3_C": 0.036, "percent_of_the_largest_component": 0.3}}}, "copper_calculated_likewise": {"Hall_coefficient_at_295_K_1e-10_m3_C": {"with_the_phonons'_scattering": {"r²SCAN": -0.399, "PBEsol": -0.389, "RPBE": -0.477}, "equal_mean_free_paths": {"r²SCAN": -0.357, "PBEsol": -0.358, "LAK": -0.35, "HSE06": -0.375}, "equal_relaxation_times": {"r²SCAN": -0.452, "PBEsol": -0.453, "LAK": -0.444, "HSE06": -0.472}}, "transverse_magnetoresistance_at_100_T_nm_percent": {"r²SCAN": 0.027, "PBEsol": 0.027, "LAK": 0.027, "HSE06": 0.028}}, "structure_in_r²SCAN": {"conventional_cell": {"lengths_A": [7.1491, 4.7964, 8.8118], "angles_deg": [90.0, 90.0, 90.0]}, "primitive_vectors_A": [[7.1491, 0.0, 0.0], [0.0, 4.7964, 0.0], [0.0, 0.0, 8.8118]], "fractional_sites": [["Y", 0.0081, 0.25, 0.1658], ["Y", 0.4919, 0.75, 0.6658], ["Y", 0.9919, 0.75, 0.8342], ["Y", 0.5081, 0.25, 0.3342], ["Y", 0.1426, 0.25, 0.5828], ["Y", 0.3574, 0.75, 0.0828], ["Y", 0.8574, 0.75, 0.4172], ["Y", 0.6426, 0.25, 0.9172], ["Pt", 0.2412, 0.25, 0.9084], ["Pt", 0.2588, 0.75, 0.4084], ["Pt", 0.7588, 0.75, 0.0916], ["Pt", 0.7412, 0.25, 0.5916]]}, "notes_on_the_results": {"doubts": ["In HSE06 the program warned of a possible lower state, with a gap or unpaired spins, though true metals can get that warning too. None was searched for.", "In r²SCAN its bands' parts of the mean Hall coefficient for equal paths nearly cancel, so unequal scattering could change even its sign.", "In r²SCAN its ρλ differs 2.5-fold between directions, so a polycrystal's Hall coefficient can lie far from this mean."]}, "run_times": ["r²SCAN relaxation of the crystal, with a search for lower electronic states, in our DFT code (12 atoms): 202 s on 32 vCPUs (AMD EPYC).", "r²SCAN Fermi sheets at 295 K, with their orbits in a magnetic field, in our DFT code, in which at least one calculation stopped for want of memory: 341 s on 16 vCPUs (Intel Xeon).", "r²SCAN Fermi sheets at 295 K, with their orbits in a magnetic field, in our DFT code (12 atoms): 146 s on 16 vCPUs (Intel Xeon).", "r²SCAN Fermi sheets at 0 K, with their orbits in a magnetic field, in our DFT code, 2 runs (12 atoms): 120 to 297 s each on 16 vCPUs (Intel Xeon).", "PBEsol Fermi sheets at 295 K, with their orbits in a magnetic field, in our DFT code, in which at least one calculation stopped for want of memory: 174 s on 16 vCPUs (Intel Xeon).", "PBEsol Fermi sheets at 295 K, with their orbits in a magnetic field, in our DFT code (12 atoms): 55 s on 16 vCPUs (AMD EPYC).", "LAK Fermi sheets at 295 K, with their orbits in a magnetic field, in our DFT code, in which at least one calculation stopped for want of memory: 290 s on 16 vCPUs (Intel Xeon).", "LAK Fermi sheets at 295 K, with their orbits in a magnetic field, in our DFT code (12 atoms): 76 s on 16 vCPUs (AMD EPYC).", "HSE06 Fermi sheets at 295 K, with their orbits in a magnetic field, in our DFT code (12 atoms): 635 s on 16 vCPUs (Intel Xeon).", "r²SCAN with spin–orbit coupling Fermi sheets at 295 K, with their orbits in a magnetic field, in our DFT code, in which at least one calculation stopped for want of memory: 655 s on 16 vCPUs (Intel Xeon).", "r²SCAN with spin–orbit coupling Fermi sheets at 295 K, with their orbits in a magnetic field, in our DFT code (12 atoms): 447 s on 16 vCPUs (Intel Xeon).", "r²SCAN Fermi sheets at 295 K, for the sum over their triangles, in our DFT code (12 atoms): 1,041 s on 16 vCPUs (Intel Xeon).", "PBEsol Fermi sheets at 295 K, for the sum over their triangles, in our DFT code (12 atoms): 402 s on 16 vCPUs (Intel Xeon).", "LAK Fermi sheets at 295 K, for the sum over their triangles, in our DFT code (12 atoms): 281 s on 16 vCPUs (AMD EPYC).", "r²SCAN with spin–orbit coupling Fermi sheets at 295 K, for the sum over their triangles, in our DFT code (12 atoms): 1,031 s on 16 vCPUs (Intel Xeon)."]}